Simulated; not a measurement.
{"fragment": "CH2OH", "formula": "CH3O", "covered_by": "Br*, 7 in the cell, or 6.2 a nm²", "face": "Mo(110)", "about": "Part of a network of reactions for the thermal atomic layer deposition of Mo on itself. The slab was cut from the crystal at rev-vdW-DF2's lattice (a = 3.149 Å), and is 6.7 Å thick, with its lowest 50% of atoms held. In rev-vdW-DF2's tests of this slab with Cl, CO and an adatom, a finer k-mesh than the energies' moved an energy of adsorption by up to 0.03 eV (1.5%), a wider cell (where the site was the same) by 0.02 eV (0.8%), and more held layers by 0.02 eV (0.9%), where the percentages are of those energies' mean size. ", "method": "Plane-wave PAW DFT in our DFT code. rev-vdW-DF2 made the structures and vibrations, from starts that learned potentials proposed, and r²SCAN+rVV10, optB88-vdW and RPBE are single points on those structures. optB88-vdW is close kin to rev-vdW-DF2, so their agreement shows little. RPBE has no dispersion, so it binds large fragments too weakly, to the slab and to each other. A star marks what is adsorbed. Energies are electronic, with no zero-point energy unless they say so. PET-MAD ran with D3 dispersion. The slab is Mo64, with its lowest 32 atoms held, in a cell of 1.12 nm² by 22.5 Å, with a dipole correction. Its k-mesh is 2×2 shifted for structures and 3×3 for energies, which are extrapolated from a Gaussian smearing of 0.2 eV. Each energy had a search for lower electronic states. rev-vdW-DF2's also tested for a magnet, and the other methods have spin only where it found one. In a bond or a structure the slab's atoms are marked (s) and the layer's (l), and z is from the slab's highest atom under the layer alone. Atoms count as bonded within 1.22 times the sum of their covalent radii plus 0.1 Å, and hollows of different stacking aren't told apart. Wavenumbers are with the slab held still, so by the reduced mass the stretch of a bond to one of its atoms is too low, by up to about half where that atom is much the lighter. The layer is held still too, so the stretch of a heavy atom's bond to one of its light atoms can be several times too low. The layer's copies are spectators, and whatever the equation names is added to them. Every structure has that same count, which stay whole on the slab but are arranged anew, and its energy is taken against the layer alone, as its own search arranged it, which needn't be the lowest way. What is added can squeeze the spectators into the rest of a small cell, which can cost more than on a wide face at this coverage. Only a metal atom that is added, bare or in a complex, may bond to spectators, and not if one of its ligands is their like. Any other bond to one counts as another species, and so as another step. Whether such a layer would form, or last at a process's temperature, isn't tested here.", "the_layer_alone_in_rev-vdW-DF2": {"copies_by_their_bonds": {"Br to 3 Mo": 6, "Br to 4 Mo": 1}}, "known_errors": ["Against 9 binding energies of H, O and small molecules on Ru, Rh and Ir, derived from measurements, the mean absolute error was 0.33 eV (29% of the mean size) in rev-vdW-DF2, 0.49 (43%) in r²SCAN+rVV10, 0.33 (29%) in optB88-vdW and 0.29 (25%) in RPBE. In rev-vdW-DF2, all of them were too strong. RPBE's error is mostly that of NH₃ and two alkanes, which it binds too weakly or not at all. In rev-vdW-DF2, 7 differences between them of over 0.2 eV (0.61 on average) were 25% off, and 100% had the right sign. So rev-vdW-DF2 missed our pass mark (0.2 eV and 25%, with differences under 50% off and 85% right in sign). Trends between faces are barely tested. No measured case had a halogen, a precursor or a large ligand, or was on Mo or a compound.", "That check is of clean faces. Among spectators only two values were checked, water's binding among O on Ru and CO's barrier to burning among O on Rh (with 0.44 of a layer, against the measured 0.5), and the mean absolute error was 0.18 eV (20% of the mean size) in rev-vdW-DF2, 0.33 (37%) in r²SCAN+rVV10, 0.18 (21%) in optB88-vdW and 0.27 (30%) in RPBE. These are too few for a pass.", "A lower arrangement may exist. A fragment that is no step's reactant has seldom had such a start.", "Of 161 random states and tops on covered faces, a search twice as long from another seed found one lower by over 0.1 eV for 29 (18%), by 1.12 eV at most, and only a higher one for 25. It found one for 1 of the 2 that had none.", "In 14 random cases with no spin in the narrower cells, VASP's r²SCAN+rVV10 gave the saddles' heights over their two ends within 0.008 eV of this program's on average (1.0% of their mean size), and 0.04 eV at worst."], "search": "The learned potential PET-MAD relaxed 72 starts, and then 32 changes to the lowest. Some were set aside, as it bonded to a spectator (13 starts). Another learned potential relaxed the lowest again. DFT relaxed 5 of the proposed structures.", "reaction": "CH4(g) + H2O(g) → CH2OH* + 1.5 H2(g)", "its_energy_eV": {"covered": {"rev-vdW-DF2": 0.99, "r²SCAN+rVV10": 1.04, "optB88-vdW": 0.95, "RPBE": 2.01, "range": "1.06 eV, 85% of their mean size (0.09 eV without RPBE)", "signs": "agree"}, "clean": {"rev-vdW-DF2": 0.48, "r²SCAN+rVV10": 0.46, "optB88-vdW": 0.48, "RPBE": 1.33}}, "rise_from_the_clean_face_eV": {"rev-vdW-DF2": 0.51, "r²SCAN+rVV10": 0.57, "optB88-vdW": 0.47, "RPBE": 0.68, "range": "0.21 eV, 38% of their mean size (0.10 eV without RPBE)", "signs": "agree"}, "in_rev-vdW-DF2": {"bonded": "C to 2 Mo; H to 1 Mo; O to 1 Mo", "bonded_on_the_clean_face": "C to 2 Mo; O to 1 Mo", "bonds_to_the_slab_Å": {"C1–Mo(s)": [2.3, 2.36], "H3–Mo(s)": [2.12], "O4–Mo(s)": [2.31]}, "own_bonds_Å": {"C1–H2": 1.1, "C1–H3": 1.13, "C1–O4": 1.47, "O4–H5": 0.98}, "bader_charge_e": -0.46, "bader_charges_e": {"C1": -0.03, "H2": 0.06, "H3": 0.01, "O4": -1.06, "H5": 0.56}, "work_function_eV": {"the_layer_alone": 4.38, "with_it": 4.3}, "wavenumbers_cm-1": "125 172 266 311 414 454 484 828 1026 1181 1225 1348 2619 2975 3525", "to_the_nearest_spectators_Å": ["H2–Br(l) 2.82", "H5–Br(l) 3.02", "O4–Br(l) 3.14"], "structure_Å": "C1 0.00 0.00 1.76; H2 -0.30 -0.70 2.55; H3 -0.72 0.86 1.92; O4 1.31 0.58 2.08; H5 1.90 -0.12 2.44; Mo(s) -0.76 0.92 -0.20; Mo(s) 0.16 -1.57 0.00; Mo(s) 1.99 0.94 -0.10; Br(l) 0.08 -3.45 2.03; Br(l) 3.91 -2.34 2.04; Br(l) 4.17 1.89 2.17"}, "run_times": ["a search for a fragment's layers with the learned potential PET-MAD (78 atoms): 1,186 s on 16 vCPUs (AMD EPYC).", "anneals by molecular dynamics, and relaxations with a learned potential, and not DFT (71 atoms): 87 s on one shared H100.", "relaxations with a learned potential, and not DFT, 2 runs (71 to 76 atoms): 1 to 3 s each on one shared H100.", "rev-vdW-DF2 relaxation of a slab in our DFT code, 9 runs (71 to 76 atoms): 37 to 177 s each on 16 vCPUs (AMD EPYC, Intel Xeon).", "rev-vdW-DF2 single point on a slab in our DFT code, with a search for lower electronic states, 4 runs (71 to 76 atoms): 21 to 315 s each on 16 vCPUs (AMD EPYC).", "a search for a fragment's poses with the learned potential PET-MAD (69 atoms): 102 s on 16 vCPUs (AMD EPYC).", "a search for a fragment's poses among spectators with the learned potential PET-MAD (76 atoms): 211 s on 16 vCPUs (AMD EPYC).", "r²SCAN+rVV10 single point on a slab in our DFT code, with a search for lower electronic states, 2 runs (71 to 76 atoms): 138 to 608 s each on 16 vCPUs (AMD EPYC, Intel Xeon).", "optB88-vdW single point on a slab in our DFT code, with a search for lower electronic states, 2 runs (71 to 76 atoms): 43 to 51 s each on 16 vCPUs (AMD EPYC).", "RPBE single point on a slab in our DFT code, with a search for lower electronic states, 2 runs (71 to 76 atoms): 32 to 46 s each on 16 vCPUs (AMD EPYC, Intel Xeon).", "rev-vdW-DF2 force constants of an adsorbate by finite differences in our DFT code (76 atoms): 1,233 s on 16 vCPUs (Intel Xeon)."]}